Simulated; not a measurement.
{"formula": "Rh2Pt8Ag", "space_group": "C2/m", "property": "magnetocrystalline anisotropy and orbital moments", "method": {"name": "r²SCAN with spin–orbit coupling, in the projected form, by second variation, summed by tetrahedra, without the spins' canting", "program": "dft", "known_error": "On 20 ferromagnetic metals in our tests, given their measured structures and orders, it had the measured easy direction for 16 and the anisotropy constant within a factor of two for 10, but another order can reverse its sign. r²SCAN has no unique form for spins that can tilt. On 60 random magnets with small cells, in the DFT code but with smearing, older PAW data and coarser k-meshes, the spin–orbit part in its multicollinear form, which we trust less, differed from the projected form's by a median of 21%, and had the other sign for 6."}, "notes": ["The anisotropy field is 2K/M, the magnetic hardness is √(K/μ₀M²), and the bound on the energy product is for a coercivity as large as that field.", "With so heavy an element, second variation can be a third off a self-consistent result.", "The anisotropy is for 0 K, and includes the dipolar energy. We haven't tested the orbital moments against measurements.", "An element's sites are numbered as they come in the structure.", "The remaining notes are on the crystal's structure and ground state.", "The magnetic orders were compared without spin–orbit coupling, which is strong on Rh, and can change which is lowest.", "r²SCAN can give a metal moments that are too large, or that the real one lacks, and can choose the wrong order."], "values": {"anisotropy_constant_MJ_per_m3": 1.63, "anisotropy_energy_meV_per_magnetic_atom": 0.85, "easy_axis": "[0.33 0 1]", "hard_axis": "[−0.73 0 1]", "direction_is_clear_of_the_k_point_error": true, "anisotropy_field_T": 14, "magnetic_hardness_parameter": 4.72, "bound_on_the_energy_product_kJ_per_m3": 18, "spin_magnetisation_T": 0.3, "orbital_moments_μB": {"spins along [0.33 0 1]": {"Rh": 0.016, "Pt1": 0.084, "Pt2": 0.064, "Pt3": 0.08, "Pt4": 0.064, "Ag": -0.005}, "spins along b": {"Rh": 0.02, "Pt1": 0.087, "Pt2": 0.068, "Pt3": 0.072, "Pt4": 0.044, "Ag": -0.004}}}, "structure": {"cell": {"a": 14.231, "b": 3.909, "c": 6.228, "beta": 105.14}, "sites": [["Rh", "4i", 0.2731, 0, 0.3659], ["Pt", "4i", 0.0939, 0, 0.4572], ["Pt", "4i", 0.1838, 0, 0.9149], ["Pt", "4i", 0.3609, 0, 0.8091], ["Pt", "4i", 0.4517, 0, 0.276], ["Ag", "2a", 0, 0, 0]], "relaxed_in": "r²SCAN", "starting_structure": "a calculated one from the Alexandria database"}, "ground_state": {"method": "r²SCAN", "program": "dft", "energy_above_hull_meV_per_atom": 33, "magnetic_order": "ferromagnetic"}, "notes_on_the_results": {"notes": ["Spin–orbit coupling is added to the collinear state by second variation. In r²SCAN the spin moments within atomic spheres are Rh 1.00, Pt1 0.36, Pt2 0.28, Pt3 0.34, Pt4 0.25 μB. The magnetic atoms are taken to be those of Rh.", "The easiest direction is [0.33 0 1]. Spins along b cost 0.85 meV per magnetic atom more, and along [−0.73 0 1], the hardest, 1.06. The barrier between the first two is K = 1.63 MJ/m³, to within about 0.15 from the k-points and how they are summed.", "In meV per magnetic atom, the energy along b less that along [0.33 0 1] is made of +0.90 from spin–orbit coupling in second variation with smearing, −0.05 from removing the smearing and +0.00 from the dipolar fields between the atoms (without a sample's shape). Half the change in each element's spin–orbit energy is Rh −0.35, Pt +1.24, Ag −0.07. That splits what two elements cause together equally between them, and would add up to the first part if second order were exact.", "Orbital moments are means over a site's atoms, projected on orthogonalised (Löwdin) atomic orbitals, in second variation, and positive where parallel to the atom's spin.", "The dipolar part is summed over the spin density of the run without spin–orbit coupling. It leaves out each atom's field on itself, taking an atom to be all the points that lie nearest to it.", "In its projected form, r²SCAN sees the spin density only along the direction that is being tested, so a tilt of the spins away from that direction has no exchange field. Symmetry lets the spins cant when they lie along some of these directions. The projected form leaves out the energy of that canting, which can exceed the whole anisotropy, and reverse its sign.", "By the DFT code's own check, second variation's spin–orbit part may be off even in sign, through terms of higher order in the coupling or too coarse a k-mesh.", "The finest k-mesh has 6,075 points. The directions' energies are summed on it by tetrahedra, which have no smearing but converge more slowly with the k-mesh. The density, the spin and orbital moments and the elements' shares have a Gaussian smearing of 0.1 eV. The PAW data and the cutoff, of 627 eV, are the defaults of the DFT code."]}, "run_times": {"this_property": ["r²SCAN single point (11 atoms, 225 k-points, spin-polarised): 81 s on 8 vCPUs (Intel Xeon).", "NumPy and SciPy, dipolar sum over the spin density: 8 s on 8 vCPUs (Intel Xeon).", "r²SCAN single point with force-theorem magnetic anisotropy, continued from the converged state, 2 runs (11 atoms, 225 k-points, spin-polarised): 13 min (1,800-point k-mesh for the non-self-consistent bands) and 31 min (6,075-point k-mesh for the non-self-consistent bands) on 8 vCPUs (Intel Xeon).", "Together these used 6.0 vCPU-hours."]}}